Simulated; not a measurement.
{"formula": "Ba3ZnTa2O9", "space_group": "P-3m1", "property": "band gap", "method": {"name": "HSE06, without phonons or spin–orbit coupling, but for the values that name the coupling", "program": "dft"}, "notes": ["The change that spin–orbit coupling makes to the gap is from HSE06 made self-consistent with it."], "structure": {"cell": {"a": 5.784, "c": 7.115}, "sites": [["Ba", "1a", 0, 0, 0], ["Ba", "2d", "1/3", "2/3", 0.3384], ["Zn", "1b", 0, 0, 0.5], ["Ta", "2d", "1/3", "2/3", 0.8245], ["O", "3e", 0.5, 0, 0], ["O", "6i", 0.1724, 0.8276, 0.6765]], "relaxed_in": "r²SCAN", "starting_structure": "a calculated one from the Materials Project"}, "values": {"band_gap_eV": 4.99, "gap_type": "indirect", "valence_top_at": "A", "conduction_bottom_at": "Γ", "least_direct_gap_eV": 5.16, "least_direct_gap_at": "Γ", "band_gap_with_spin_orbit_eV": 4.92, "least_direct_gap_with_spin_orbit_eV": 5.04}, "ground_state": {"method": "r²SCAN", "program": "dft", "energy_above_hull_meV_per_atom": 0, "band_gap_eV": 3.99, "band_gap_with_spin_orbit_eV": 3.87, "magnetic_order": "none"}, "notes_on_the_results": {"on_the_method": {"known_error": "In our tests on 35 oxides of early transition metals to which it gave over 4 eV, HSE06's gap was always wider than the measured one, mostly an edge of absorption, by 1.0 eV on average."}}, "run_times": {"this_property": ["HSE06 single point with band energies (15 atoms, 36 k-points, bands at 3 k-points): 15 s on 16 vCPUs (AMD EPYC).", "HSE06 single point (15 atoms, 18 k-points): 7 s on 16 vCPUs (AMD EPYC).", "HSE06+SOC single point (15 atoms, 18 k-points): 33 s on 16 vCPUs (AMD EPYC).", "Together these used 15 vCPU-minutes."]}}